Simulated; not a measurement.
{"formula": "Y3Al5O12", "space_group": "Ia-3d", "property": "point defect", "of": {"defect": "Ti on Al's site", "site": ["Al", "16a", 0, 0, 0]}, "method": {"name": "r²SCAN supercell at one k-point, searched from several starting structures in PBEsol, relaxed in VASP, given its energies by single points in our DFT code, corrected for its size, and set against HSE06's band edges, with VASP's changes of energy in a larger supercell of 160 atoms", "program": "VASP 6.6.1 for the supercells' structures, with our DFT code for their energies, our DFT code for the band edges and the permittivity, and pydefect 0.10.1 for the correction", "known_error": "Twenty-nine levels of Ti to Cu, nearly all in tetrahedral semiconductors, were 0.2 eV from measured ones on average, but both in gaps of over 3.5 eV were 0.8 too high; formation energies were 0.5 eV off for Schottky and Frenkel pairs, nearly all in halides, and a like calculation of neutral oxygen vacancies was 0.8 eV off; those tests had no larger supercell. This method failed a later check on 3d metals on a host atom's site, though it would have passed without the cases in Ge. It missed 8 of 35 measured levels, and we allowed at most a fifth. With each missed one put at a band edge, it was off by 19% of the gap on average, and a guess of mid-gap by 23%. That leaves out 10 more, which it hadn't been run for. Of the 19 in hosts other than Ge it missed 1, and was off by 10%, against that guess's 24%. All those tests but the oxygen vacancies' had VASP's energies for the supercells, and not our DFT code's. The cells weren't relaxed again in our DFT code, which would usually change the energies only slightly. A capture's relaxation and emission peak are more sensitive to that."}, "notes": ["Where Ti has a partly filled d or f shell, its levels are less sure, since r²SCAN misplaces such a shell.", "The remaining notes are on the crystal's structure and ground state.", "The gap in r²SCAN is typically 20 to 30% too narrow, by our tests."], "structure": {"cell": {"a": 12.01}, "sites": [["Y", "24c", 0.125, 0, 0.25], ["Al", "16a", 0, 0, 0], ["Al", "24d", 0.375, 0, 0.25], ["O", "96h", 0.0307, 0.0504, 0.6489]], "relaxed_in": "r²SCAN", "starting_structure": "a measured one from the Crystallography Open Database"}, "values": {"host_band_gap_eV": 6.25, "stable_charges": [1, 0, -1], "transition_levels": [{"charges": "+1/0", "above_valence_band_eV": 4.54, "below_conduction_band_eV": 1.71}, {"charges": "0/-1", "above_valence_band_eV": 6.04, "below_conduction_band_eV": 0.21}], "formation_energy_with_fermi_level_at_valence_band_top_eV": {"+1": -4.21, "0": 0.33, "-1": 6.37}, "formation_energy_with_fermi_level_in_mid_gap_eV": -1.08, "growth_for_these_energies": {"favours_the_defect": "most", "chemical_potentials_from_elements_at_0_K_eV": {"Ti": -0.9, "Al": -1.36}, "in_equilibrium_with": ["solid TiO from the Materials Project", "solid Y₃Ti₄O₁₂ (structure by analogy)", "solid Y₂TiO₅ from the Materials Project"]}, "unpaired_electrons": {"+1": 0, "0": 1, "-1": 2}, "capture_of_a_carrier": {"charge_before": 0, "captures": "hole", "zero_phonon_line_eV": 4.54, "relaxation_energy_eV": null, "mean_phonon_energy_meV": null, "huang_rhys_factor": null, "classical_barrier_to_nonradiative_capture_eV": null, "emission_peak_if_radiative_eV": null, "emission_width_at_300_K_eV": null}}, "ground_state": {"method": "r²SCAN", "program": "our DFT code", "energy_above_hull_meV_per_atom": 0, "magnetic_order": "none"}, "notes_on_the_results": {"notes": ["Charges from +1 to −1 were calculated, in a supercell of 80 atoms whose images lie 10.4 Å apart. There, at one mean-value k-point, away from Γ, VASP relaxed 28 defect structures with PBEsol, and then, with r²SCAN, the best at each charge that the defect held. A relaxation stops, often at its first step in the second functional, once it is predicted to gain under 4 meV more in the first or 8 meV in the second, and that gain is counted. One that runs out of steps may have up to 50 meV left. The size correction (after Kumagai and Oba) uses a static permittivity of 11.1. Each of two sites of Al had its own search through the charges. The numbers here are for the site Al1, on which the defect costs least in r²SCAN, to within 0.05 eV, at a charge of 0.", "Aligned by the mean electrostatic potential, HSE06's valence-band top lies 0.84 eV below r²SCAN's, and its conduction-band bottom 0.31 eV above r²SCAN's, whose gap is 5.11 eV with the supercell's settings. Unless it is said below, a deep level stays put while those edges move, so its depth changes by that edge's shift.", "The formation energies and levels are from single points in our DFT code with r²SCAN, at the same k-point, on the structures that VASP relaxed: the perfect cell's and the defect's at charges of +1, 0 and −1. The elements' energies are our DFT code's too, as the chemical potentials are. The structures, the spins, the orbitals that decide which states count, the changes in the larger supercell and the relaxation that follows a capture are VASP's. So are r²SCAN's own gap and band edges above, and the energy by which the perfect crystal traps a carrier, which therefore compares only roughly with the energies here. Any other structure's energy is VASP's, plus the two codes' difference at the nearest of those charges.", "With r²SCAN, VASP also relaxed the states that are stable or nearly so in a larger supercell, of 160 atoms whose images lie 12.0 Å apart, and corrected them likewise. That changed their energies by 0.00 eV at +1, −0.02 eV at 0 and −0.05 eV at −1. The results include those changes, while the structures, the relaxation that follows a capture and any other state's energy are the first cell's. Counting from the valence-band top, the first cell alone gave (+1/0) at 4.56 eV; (0/−1) at 6.07 eV.", "At a charge of +1, it has 6 O at 1.95 Å, where Al had 6 O at 1.92 Å. At a charge of 0, with one unpaired electron and 92% of the atoms' spin on one Ti, it has 6 O at 2.00 to 2.07 Å, where Al had 6 O at 1.92 Å. At a charge of −1, with two unpaired electrons and 77% of the atoms' spin on one Ti, it has 6 O at 2.05 to 2.13 Å, where Al had 6 O at 1.92 Å.", "At a charge of 0 the defect can capture a hole from the valence-band top, which frees 4.54 eV. The energy that the atoms then give to phonons is too sensitive to the small forces that were left on the initial structure, so it isn't given, and nor is what follows from it. Any error in HSE06's gap passes into these energies. Transitions within Ti's own d or f shells weren't calculated. The hole is taken from its band's edge, though by this method it first traps itself in this crystal, by 0.69 eV, which would lower the zero-phonon line by as much.", "The levels on the other site are only for information, and are from r²SCAN's energies in the first supercell, counted from HSE06's valence-band top. On Al2 it costs 0.41 eV more in mid-gap, and has (+1/0) at 4.89 eV; (0/−1) at 5.83 eV.", "O₂ is taken as no richer than at 1000 K and 1 bar, and all else is at 0 K. With the Fermi level less than 4.21 eV above the valence-band top its energy is below zero, so it would form until it had pushed the Fermi level back.", "The level (0/−1) lies inside r²SCAN's own conduction band, and would leave the gap if it moved with that edge to HSE06's. By this method, the last electron at a charge of −1 is bound hardly more deeply, if at all, than one that traps itself in the perfect crystal, which gains perhaps 0.25 eV with its self-interaction avoided. So it may belong or pass to the host, and that charge may not be stable. Each charge's spin was chosen at a k-point that splits degenerate levels, and in PBEsol unless another came close there, so a higher one may be the true one. Only the nearest neighbours are listed, so longer bonds may be left out. An element's sites are numbered in the order in which the structure lists them. HSE06 often makes so wide a gap too narrow, by a few tenths of an eV or, in the widest, by over 2 eV, so levels may lie further from one edge or both than is given, and one just inside the true gap may be missed. The edges' error also passes into the formation energies of charged states, and of those with a shallow or localised carrier."]}, "run_times": {"this_property": ["Our DFT code, r²SCAN single point (80 atoms, 3×3×3 k-mesh): 9 s on 16 vCPUs (AMD EPYC).", "Our DFT code, r²SCAN single point, 4 runs (80 atoms, 1 k-point): from 14 s to 60 s (spin-polarised, charged cell) on 4 vCPUs (Intel Xeon), summing to 2.4 min.", "Our DFT code, HSE06 single point with band energies (80 atoms, 2×2×2 k-mesh, bands at 1 k-point): 2.5 min on 32 vCPUs (AMD EPYC).", "Our DFT code, r²SCAN single point with band energies (80 atoms, 3×3×3 k-mesh, bands at 4 k-points): 14 s on 16 vCPUs (AMD EPYC).", "Our DFT code, r²SCAN DFPT Γ-point phonons, permittivity and Born charges with their ground state (80 atoms, 3×3×3 k-mesh, further k-points of its own for the field's response): 4.8 min on 16 vCPUs (AMD EPYC).", "pydefect, finite-size charge corrections, 35 runs: 2 to 3 s each on 4 vCPUs (AMD EPYC), summing to 83 s.", "Its runs, timed or not, include those on the perfect crystal, and any on an element, but not those behind its hull of competing phases."]}}